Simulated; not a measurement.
{"material": "amorphous Mg₀.₈Si₀.₂O₁.₂ on monolayer MoSe₂", "family": "amorphous insulators on monolayer channels", "design": {"channel": "MoSe2", "host": "Mg", "guest": "Si", "share": 0.2, "nitrogen": 0}, "what": "one periodic stack of amorphous Mg₀.₈Si₀.₂O₁.₂ and monolayer MoSe₂, with two interfaces", "formula": "Mg56Mo12H8O88Se24Si14", "method": "A stack is periodic, with one perfect trigonal prismatic sheet of 12 formula units between the two faces of a film of the insulator. The film was melted and quenched alone by the learned potential PET-MAD, with every mass set to 25 u, and four hydrogens on each face, which extra anions balance (two H₂O in an oxide). Restraints kept it within 21 Å, the anions apart, and each hydrogen on an anion near its face. That potential, with D3's dispersion, laid the sheet on the film and set the stack's height. Then r²SCAN+rVV10 relaxed its atoms for up to about eight steps at Γ, and r²SCAN at one other k-point lined up the sheet and the film's middle by the potentials at their atoms. The insulator's edges are medians over 6 cells of the glass alone, which PET-MAD quenched and r²SCAN relaxed. They are from PBE0 with 1/ε∞ of exact exchange, in one snapshot of PET-MAD's zero-point and 300 K vibrations. The sheet is cut from the 2H crystal, as r²SCAN+rVV10 relaxes that. Its edges are the free sheet's in HSE06, each moved as spin–orbit coupling moves r²SCAN's. The code is our DFT code, but for the crystal, the spin–orbit shifts and the glass's ε∞, which are VASP's.", "check_against_measurements": {"summary": "This method failed its check, against 20 barriers for holes by photoemission on MoS₂ and WS₂ of one or more layers. A change of insulator was 1.31 eV off (root mean square), where 0.5 was allowed and predicting no change gives 1.28. The values were 1.0 eV off, and the worst, one each of TiO₂ and ZnO, 2.5 eV. Three changes of channel on silica were 0.95 eV off, against 0.57. Six conduction edges by internal photoemission were from 0.4 eV too low to 1.4 eV too high. These figures are from before hydrogen was tethered to the anions in the melt. The channel's gap, which the barrier for electrons subtracts, is unchecked, as are the density, the permittivity and the bonds.", "properties": {}}, "caveats": ["The barriers rest on the dipoles of the film's faces, which the potential and the assumed amount of hydrogen set, and the standard errors leave that out. The potential feels no long-range field, and nothing keeps a film unpolarised. So a stack's barriers are for the film's middle, between faces whose own can differ by 2 eV. An insulator that is grown on a sheet may meet it quite differently, and its screening of the sheet's gap isn't included.", "A stack has a gap if r²SCAN gives it over 0.3 eV at its one k-point. The others are averaged in, and the mean is unsound if they are the majority.", "By our own rule, a cell is partly crystallised if its cations' strongest Bragg peak is over half a perfect crystal's. Glassy ones have 0.15 to 0.4 of it, and some lie between.", "The hybrid's gaps of these glasses can miss those of real films by about 2 eV either way. Silica's is 9.9 eV against a measured 8.9 (Afanas'ev and Stesmans, 2000).", "The quick quench leaves defects in some films, such as molecules of water, or silicon with under four anions."], "this_stack": {"electron_barrier_ev": 2.428, "hole_barrier_ev": 2.39, "r2scan_gap_at_one_k_point_ev": 1.987}, "mean_of_all_stacks": {"electron_barrier_ev": 2.784, "hole_barrier_ev": 2.032, "percent_with_a_gap": 100.0}, "partly_crystallised": false, "strongest_bragg_peak_of_the_cations": 0.186, "closest_pair_across_without_hydrogen": {"atoms": "Se–O", "angstrom": 2.93}, "hydrogens_on_no_anion": 0, "oxygens_with_two_or_more_hydrogens": 1, "silicons_with_under_four_anions": 0, "quench_ps": 15.3, "structure_from_learned_potential": {"lattice_angstrom": [[11.46, 0.0, 0.0], [-5.73, 9.924, 0.0], [0.0, 0.0, 25.36]], "sites_fractional": [["Mo", 0.1607, 0.664, 0.0538], ["Se", 0.8275, 0.3325, 0.9871], ["Se", 0.8267, 0.3295, 0.1183], ["Mo", 0.327, 0.997, 0.0533], ["Se", 0.9947, 0.6638, 0.9882], ["Se", 0.9941, 0.6637, 0.119], ["Mo", 0.1604, 0.1628, 0.0526], ["Se", 0.8247, 0.8259, 0.9901], ["Se", 0.8272, 0.8309, 0.1191], ["Mo", 0.3261, 0.496, 0.0539], ["Se", 0.9932, 0.1624, 0.9875], ["Se", 0.9933, 0.1632, 0.1169], ["Mo", 0.4927, 0.8305, 0.0535], ["Se", 0.1607, 0.498, 0.9886], ["Se", 0.159, 0.4956, 0.1187], ["Mo", 0.4937, 0.3296, 0.0535], ["Se", 0.16, 0.9959, 0.9878], ["Se", 0.1606, 0.9976, 0.1187], ["Mo", 0.6597, 0.6619, 0.0548], ["Se", 0.3276, 0.3307, 0.9879], ["Se", 0.3261, 0.3289, 0.1186], ["Mo", 0.826, 0.9959, 0.0531], ["Se", 0.4936, 0.6627, 0.9894], ["Se", 0.4925, 0.6638, 0.1193], ["Mo", 0.6599, 0.1651, 0.0523], ["Se", 0.3268, 0.8303, 0.9882], ["Se", 0.3274, 0.8311, 0.119], ["Mo", 0.8273, 0.4972, 0.0536], ["Se", 0.4924, 0.1637, 0.9877], ["Se", 0.4942, 0.1632, 0.1185], ["Mo", 0.9941, 0.8299, 0.0538], ["Se", 0.66, 0.4968, 0.9886], ["Se", 0.6602, 0.4955, 0.1194], ["Mo", 0.993, 0.3305, 0.0526], ["Se", 0.6597, 0.997, 0.9879], ["Se", 0.6593, 0.9987, 0.1171], ["O", 0.9766, 0.7748, 0.5293], ["O", 0.3266, 0.824, 0.5721], ["O", 0.8495, 0.6624, 0.3519], ["O", 0.1605, 0.6251, 0.502], ["Mg", 0.0522, 0.4555, 0.7123], ["O", 0.2209, 0.1856, 0.314], ["Mg", 0.9306, 0.274, 0.3038], ["O", 0.984, 0.2909, 0.6566], ["O", 0.5178, 0.6682, 0.3938], ["O", 0.3865, 0.554, 0.5012], ["Mg", 0.7621, 0.7124, 0.7245], ["Mg", 0.3131, 0.0722, 0.3223], ["O", 0.5136, 0.5203, 0.8096], ["O", 0.8776, 0.9274, 0.878], ["O", 0.5869, 0.4154, 0.3828], ["Mg", 0.3635, 0.7171, 0.5152], ["O", 0.9922, 0.3574, 0.4604], ["O", 0.1146, 0.8764, 0.8481], ["Mg", 0.6589, 0.6154, 0.3875], ["O", 0.7212, 0.5308, 0.7509], ["O", 0.3543, 0.5844, 0.6102], ["Mg", 0.5915, 0.85, 0.696], ["O", 0.236, 0.6132, 0.7006], ["O", 0.6523, 0.6005, 0.5715], ["O", 0.4297, 0.3195, 0.4916], ["O", 0.958, 0.8156, 0.7489], ["O", 0.6105, 0.1707, 0.4521], ["Mg", 0.3564, 0.1963, 0.5524], ["O", 0.7633, 0.3609, 0.5897], ["O", 0.864, 0.318, 0.7544], ["Mg", 0.3739, 0.2632, 0.6617], ["Mg", 0.9148, 0.8065, 0.831], ["Mg", 0.1733, 0.246, 0.7524], ["Si", 0.7895, 0.9971, 0.3674], ["O", 0.2435, 0.2104, 0.8167], ["O", 0.7555, 0.8241, 0.7872], ["Mg", 0.3363, 0.7897, 0.7341], ["Mg", 0.9561, 0.3907, 0.5979], ["Mg", 0.8202, 0.183, 0.6972], ["O", 0.9989, 0.2115, 0.2412], ["Mg", 0.8533, 0.7768, 0.5821], ["Mg", 0.0412, 0.1035, 0.2883], ["Mg", 0.7921, 0.015, 0.5833], ["Mg", 0.0944, 0.7857, 0.2931], ["O", 0.9187, 0.1363, 0.7971], ["Mg", 0.1575, 0.5419, 0.8348], ["O", 0.6814, 0.9225, 0.3172], ["O", 0.4902, 0.1732, 0.592], ["Mg", 0.1964, 0.5771, 0.3283], ["O", 0.4489, 0.9044, 0.6752], ["Mg", 0.5521, 0.6604, 0.6136], ["O", 0.5667, 0.6553, 0.6946], ["Mg", 0.918, 0.6198, 0.767], ["Mg", 0.4851, 0.9666, 0.4223], ["Si", 0.006, 0.2496, 0.5031], ["Mg", 0.4746, 0.9112, 0.8446], ["O", 0.6629, 0.1967, 0.6704], ["Mg", 0.5283, 0.4735, 0.73], ["Si", 0.9954, 0.6557, 0.6514], ["O", 0.4967, 0.2243, 0.3106], ["O", 0.8499, 0.1323, 0.5116], ["O", 0.4315, 0.4233, 0.3061], ["O", 0.3268, 0.1192, 0.41], ["O", 0.0987, 0.1856, 0.4872], ["O", 0.0457, 0.5837, 0.6083], ["O", 0.4746, 0.9907, 0.3439], ["O", 0.9451, 0.9875, 0.5854], ["O", 0.3163, 0.0748, 0.6778], ["Si", 0.7715, 0.6283, 0.2938], ["O", 0.2589, 0.8952, 0.7678], ["Mg", 0.3401, 0.3924, 0.8373], ["O", 0.992, 0.9142, 0.2936], ["Mg", 0.9164, 0.9862, 0.7454], ["Mg", 0.8505, 0.45, 0.8721], ["Si", 0.4062, 0.8875, 0.2928], ["O", 0.1282, 0.805, 0.6578], ["Si", 0.684, 0.0014, 0.2613], ["O", 0.8234, 0.3246, 0.3552], ["O", 0.2874, 0.8895, 0.4503], ["Mg", 0.3458, 0.5376, 0.4248], ["O", 0.66, 0.0906, 0.5788], ["Mg", 0.6999, 0.4909, 0.6152], ["Mg", 0.6568, 0.0665, 0.5008], ["O", 0.0801, 0.0899, 0.7049], ["O", 0.1122, 0.3842, 0.7763], ["Mg", 0.9069, 0.521, 0.3589], ["O", 0.9649, 0.3778, 0.8526], ["Mg", 0.0768, 0.1627, 0.6329], ["Si", 0.5436, 0.3791, 0.3208], ["O", 0.0513, 0.6031, 0.3092], ["O", 0.8033, 0.8789, 0.3969], ["Si", 0.5777, 0.1815, 0.825], ["O", 0.572, 0.3867, 0.6696], ["Si", 0.2143, 0.958, 0.4192], ["Si", 0.6415, 0.2119, 0.6068], ["O", 0.2857, 0.9101, 0.2723], ["Mg", 0.2661, 0.0629, 0.833], ["Si", 0.9538, 0.2917, 0.7993], ["O", 0.7659, 0.0005, 0.7122], ["Mg", 0.2428, 0.6744, 0.6256], ["Si", 0.0795, 0.5328, 0.4523], ["O", 0.954, 0.5578, 0.4363], ["O", 0.525, 0.9283, 0.2465], ["O", 0.7427, 0.1571, 0.2731], ["Mg", 0.8031, 0.2477, 0.4241], ["Mg", 0.4746, 0.0784, 0.7065], ["O", 0.8871, 0.6858, 0.2465], ["O", 0.9466, 0.5489, 0.7005], ["O", 0.1881, 0.5583, 0.4065], ["Mg", 0.1756, 0.815, 0.5217], ["Mg", 0.2824, 0.9601, 0.6153], ["Mg", 0.2712, 0.4268, 0.5627], ["O", 0.2858, 0.766, 0.8519], ["Si", 0.2745, 0.3426, 0.3301], ["O", 0.781, 0.9765, 0.2215], ["Mg", 0.1415, 0.9427, 0.7124], ["O", 0.5364, 0.8728, 0.4823], ["Mg", 0.5628, 0.7116, 0.8088], ["O", 0.6702, 0.6822, 0.3005], ["O", 0.2681, 0.2704, 0.5998], ["Mg", 0.6389, 0.1831, 0.3272], ["O", 0.7177, 0.0513, 0.407], ["O", 0.9281, 0.1167, 0.3435], ["O", 0.5882, 0.8291, 0.8715], ["Mg", 0.2575, 0.231, 0.4458], ["Mg", 0.7165, 0.9862, 0.7913], ["O", 0.6846, 0.4652, 0.2863], ["Mg", 0.6992, 0.3583, 0.7193], ["O", 0.6493, 0.0899, 0.8265], ["O", 0.0712, 0.3445, 0.5543], ["O", 0.7013, 0.6476, 0.462], ["O", 0.5531, 0.2129, 0.7642], ["O", 0.2899, 0.3626, 0.3937], ["Mg", 0.5339, 0.7239, 0.321], ["Mg", 0.8738, 0.6556, 0.4747], ["O", 0.6614, 0.3305, 0.8533], ["O", 0.2243, 0.0056, 0.5484], ["O", 0.4339, 0.0767, 0.8529], ["Mg", 0.6635, 0.4945, 0.8254], ["O", 0.2867, 0.508, 0.8706], ["Mg", 0.9662, 0.8717, 0.3741], ["Mg", 0.0547, 0.9857, 0.5213], ["O", 0.1581, 0.9006, 0.3599], ["O", 0.0806, 0.6418, 0.7987], ["Mg", 0.5444, 0.521, 0.5064], ["O", 0.5069, 0.8301, 0.7721], ["O", 0.6356, 0.8524, 0.6104], ["O", 0.8596, 0.6671, 0.6402], ["O", 0.3346, 0.3741, 0.713], ["O", 0.1817, 0.4028, 0.3095], ["O", 0.8483, 0.6117, 0.8464], ["Mg", 0.5074, 0.9146, 0.6024], ["O", 0.3694, 0.7349, 0.3088], ["Mg", 0.6401, 0.793, 0.4482], ["Si", 0.1811, 0.7957, 0.8193], ["O", 0.0756, 0.943, 0.4438], ["Mg", 0.348, 0.5363, 0.6859], ["Mg", 0.5127, 0.2637, 0.4365], ["H", 0.9169, 0.8715, 0.2695], ["H", 0.0728, 0.2816, 0.222], ["H", 0.8746, 0.6191, 0.2204], ["H", 0.8613, 0.065, 0.2142], ["H", 0.5775, 0.8026, 0.9079], ["H", 0.7825, 0.9035, 0.8787], ["H", 0.3411, 0.5729, 0.8968], ["H", 0.9224, 0.9857, 0.9076]]}, "structure_after_r2scan": {"lattice_angstrom": [[11.46, 0.0, 0.0], [-5.73, 9.924, 0.0], [0.0, 0.0, 25.36]], "sites_fractional": [["Mo", 0.1189, 0.6681, 0.0501], ["Se", 0.7858, 0.3365, 0.9836], ["Se", 0.7848, 0.3341, 0.1147], ["Mo", 0.2842, 0.0011, 0.0502], ["Se", 0.9524, 0.6681, 0.9843], ["Se", 0.9514, 0.6676, 0.1151], ["Mo", 0.1175, 0.1669, 0.0492], ["Se", 0.7802, 0.8294, 0.986], ["Se", 0.7844, 0.835, 0.1157], ["Mo", 0.283, 0.4998, 0.0504], ["Se", 0.9504, 0.1667, 0.9833], ["Se", 0.9504, 0.1675, 0.1134], ["Mo", 0.45, 0.8353, 0.0502], ["Se", 0.1192, 0.5026, 0.984], ["Se", 0.1163, 0.4997, 0.1156], ["Mo", 0.4509, 0.3338, 0.0505], ["Se", 0.118, 0.0002, 0.9842], ["Se", 0.117, 0.0012, 0.1156], ["Mo", 0.6163, 0.6657, 0.0515], ["Se", 0.2852, 0.3344, 0.9845], ["Se", 0.2827, 0.3326, 0.1157], ["Mo", 0.7826, 0.0002, 0.0492], ["Se", 0.4504, 0.667, 0.9862], ["Se", 0.4493, 0.6677, 0.1164], ["Mo", 0.6171, 0.1685, 0.0489], ["Se", 0.2844, 0.8353, 0.9844], ["Se", 0.2844, 0.8349, 0.1162], ["Mo", 0.7843, 0.5014, 0.0498], ["Se", 0.4495, 0.1682, 0.9841], ["Se", 0.4517, 0.1672, 0.1158], ["Mo", 0.9508, 0.8342, 0.0499], ["Se", 0.6166, 0.501, 0.9847], ["Se", 0.6181, 0.4995, 0.1165], ["Mo", 0.9517, 0.3351, 0.0488], ["Se", 0.6155, 0.0012, 0.9838], ["Se", 0.6175, 0.0028, 0.1145], ["O", 0.99, 0.7729, 0.5344], ["O", 0.338, 0.8233, 0.5746], ["O", 0.8617, 0.6668, 0.3518], ["O", 0.1766, 0.6249, 0.5035], ["Mg", 0.0621, 0.4499, 0.7151], ["O", 0.2295, 0.1853, 0.3138], ["Mg", 0.9265, 0.2765, 0.304], ["O", 0.9946, 0.2886, 0.6588], ["O", 0.528, 0.676, 0.3922], ["O", 0.3978, 0.5521, 0.5009], ["Mg", 0.7755, 0.7078, 0.7257], ["Mg", 0.3179, 0.0689, 0.3224], ["O", 0.5228, 0.5169, 0.8116], ["O", 0.9082, 0.9349, 0.8837], ["O", 0.6004, 0.4253, 0.3869], ["Mg", 0.376, 0.7134, 0.5181], ["O", 0.0099, 0.3654, 0.4602], ["O", 0.1273, 0.873, 0.8508], ["Mg", 0.6713, 0.625, 0.3878], ["O", 0.7314, 0.526, 0.7532], ["O", 0.3639, 0.5827, 0.6107], ["Mg", 0.6039, 0.8475, 0.6987], ["O", 0.2465, 0.6081, 0.7032], ["O", 0.662, 0.5982, 0.5729], ["O", 0.4423, 0.3225, 0.4927], ["O", 0.9715, 0.8123, 0.7512], ["O", 0.6104, 0.1632, 0.4487], ["Mg", 0.369, 0.1958, 0.5526], ["O", 0.7726, 0.3572, 0.5925], ["O", 0.8744, 0.3101, 0.7575], ["Mg", 0.3826, 0.2594, 0.663], ["Mg", 0.9288, 0.8039, 0.8334], ["Mg", 0.1859, 0.2427, 0.7537], ["Si", 0.7906, 0.9962, 0.3599], ["O", 0.2541, 0.2068, 0.8188], ["O", 0.7691, 0.8197, 0.7903], ["Mg", 0.3475, 0.7836, 0.7374], ["Mg", 0.9662, 0.3874, 0.5992], ["Mg", 0.8297, 0.179, 0.6989], ["O", 0.0019, 0.2211, 0.2405], ["Mg", 0.8604, 0.7696, 0.5832], ["Mg", 0.0518, 0.1136, 0.286], ["Mg", 0.7969, 0.0094, 0.581], ["Mg", 0.0966, 0.7799, 0.2928], ["O", 0.9281, 0.1286, 0.8049], ["Mg", 0.1657, 0.5363, 0.8379], ["O", 0.6893, 0.9197, 0.3081], ["O", 0.4999, 0.1669, 0.5926], ["Mg", 0.2042, 0.5751, 0.3266], ["O", 0.4594, 0.8989, 0.6784], ["Mg", 0.5624, 0.6585, 0.6148], ["O", 0.5778, 0.652, 0.6959], ["Mg", 0.9299, 0.616, 0.7693], ["Mg", 0.4809, 0.9538, 0.4216], ["Si", 0.0129, 0.2499, 0.5012], ["Mg", 0.486, 0.9088, 0.8477], ["O", 0.6705, 0.1904, 0.6728], ["Mg", 0.5388, 0.4701, 0.7316], ["Si", 0.005, 0.6514, 0.6533], ["O", 0.5078, 0.2201, 0.3234], ["O", 0.8506, 0.139, 0.5028], ["O", 0.4465, 0.418, 0.3063], ["O", 0.3146, 0.1111, 0.4162], ["O", 0.1005, 0.1794, 0.4852], ["O", 0.0559, 0.58, 0.6102], ["O", 0.4668, 0.9766, 0.3438], ["O", 0.951, 0.9866, 0.5843], ["O", 0.3255, 0.0709, 0.6792], ["Si", 0.78, 0.6245, 0.2945], ["O", 0.274, 0.8933, 0.7709], ["Mg", 0.349, 0.3898, 0.8393], ["O", 0.9954, 0.92, 0.29], ["Mg", 0.927, 0.9822, 0.7483], ["Mg", 0.8583, 0.4442, 0.874], ["Si", 0.4059, 0.8828, 0.2903], ["O", 0.1385, 0.8009, 0.6596], ["Si", 0.6826, 0.0096, 0.2571], ["O", 0.8339, 0.3255, 0.3607], ["O", 0.286, 0.8803, 0.4491], ["Mg", 0.3583, 0.5428, 0.4238], ["O", 0.6725, 0.0893, 0.5806], ["Mg", 0.7086, 0.4875, 0.6167], ["Mg", 0.6505, 0.0682, 0.5032], ["O", 0.0889, 0.0867, 0.7064], ["O", 0.1211, 0.3761, 0.7794], ["Mg", 0.9162, 0.5207, 0.3617], ["O", 0.9746, 0.3735, 0.8558], ["Mg", 0.0845, 0.1618, 0.6337], ["Si", 0.5581, 0.3778, 0.3258], ["O", 0.0548, 0.5966, 0.3086], ["O", 0.8068, 0.8826, 0.3917], ["Si", 0.5869, 0.1781, 0.8278], ["O", 0.5812, 0.3815, 0.6712], ["Si", 0.2088, 0.9472, 0.4197], ["Si", 0.651, 0.2085, 0.6094], ["O", 0.2848, 0.9055, 0.2703], ["Mg", 0.2778, 0.0595, 0.8356], ["Si", 0.9634, 0.285, 0.8031], ["O", 0.777, 0.9984, 0.7166], ["Mg", 0.2526, 0.6737, 0.6284], ["Si", 0.0951, 0.5401, 0.4522], ["O", 0.9752, 0.5729, 0.4369], ["O", 0.5236, 0.9345, 0.2434], ["O", 0.7378, 0.1597, 0.277], ["Mg", 0.8159, 0.2387, 0.4276], ["Mg", 0.4806, 0.0713, 0.7097], ["O", 0.8948, 0.6814, 0.2468], ["O", 0.9578, 0.5449, 0.7027], ["O", 0.2019, 0.5646, 0.4055], ["Mg", 0.1855, 0.8094, 0.5232], ["Mg", 0.2906, 0.9592, 0.6157], ["Mg", 0.2804, 0.4241, 0.563], ["O", 0.298, 0.7631, 0.8557], ["Si", 0.2896, 0.3439, 0.3298], ["O", 0.7779, 0.0028, 0.2111], ["Mg", 0.1519, 0.9384, 0.7141], ["O", 0.5441, 0.8744, 0.4828], ["Mg", 0.5764, 0.7088, 0.8113], ["O", 0.6781, 0.6781, 0.2998], ["O", 0.278, 0.2677, 0.6005], ["Mg", 0.6448, 0.1667, 0.3409], ["O", 0.7108, 0.0504, 0.3951], ["O", 0.9321, 0.119, 0.3398], ["O", 0.6052, 0.831, 0.8728], ["Mg", 0.2693, 0.2416, 0.4484], ["Mg", 0.7257, 0.9814, 0.7953], ["O", 0.6971, 0.4605, 0.2899], ["Mg", 0.7069, 0.3528, 0.7215], ["O", 0.6601, 0.088, 0.8294], ["O", 0.075, 0.3334, 0.5552], ["O", 0.7197, 0.6666, 0.4624], ["O", 0.5605, 0.2072, 0.7668], ["O", 0.3047, 0.3666, 0.3935], ["Mg", 0.5404, 0.7217, 0.3176], ["Mg", 0.9082, 0.6947, 0.4686], ["O", 0.6698, 0.3278, 0.8554], ["O", 0.2361, 0.0049, 0.5477], ["O", 0.4449, 0.0741, 0.8571], ["Mg", 0.6736, 0.4924, 0.8274], ["O", 0.2964, 0.5053, 0.8734], ["Mg", 0.9695, 0.8748, 0.3693], ["Mg", 0.0636, 0.9802, 0.5232], ["O", 0.1614, 0.903, 0.3583], ["O", 0.0937, 0.6395, 0.801], ["Mg", 0.5619, 0.5267, 0.5053], ["O", 0.5186, 0.826, 0.7753], ["O", 0.6453, 0.8504, 0.6122], ["O", 0.8687, 0.6633, 0.6431], ["O", 0.345, 0.3713, 0.7143], ["O", 0.2028, 0.4082, 0.3074], ["O", 0.8592, 0.6079, 0.8487], ["Mg", 0.5172, 0.913, 0.606], ["O", 0.3752, 0.7306, 0.3031], ["Mg", 0.6514, 0.8018, 0.4466], ["Si", 0.1945, 0.793, 0.8223], ["O", 0.0583, 0.9054, 0.444], ["Mg", 0.3593, 0.5334, 0.6867], ["Mg", 0.515, 0.2601, 0.4355], ["H", 0.9187, 0.8757, 0.2669], ["H", 0.0774, 0.2952, 0.2234], ["H", 0.8881, 0.611, 0.2239], ["H", 0.8645, 0.0896, 0.2115], ["H", 0.6121, 0.8165, 0.9097], ["H", 0.8143, 0.9124, 0.8794], ["H", 0.3584, 0.5802, 0.8948], ["H", 0.9599, 0.0324, 0.8813]]}, "definitions": "The barrier for holes is the channel's valence edge less the insulator's, and that for electrons is the insulator's conduction edge less the channel's. By our own rule, the glass's valence edge passes over one filled level for every 20 anions, which in oxides usually puts it 0.2 to 0.7 eV under the highest, and with nitrogen can put it further. Its conduction edge passes over up to as many empty levels that are spread over fewer than ten atoms.", "run_times": ["r²SCAN and HSE06 on the channel in our DFT code, 2 runs (3 to 12 atoms): 10 to 58 s each on 16 vCPUs (AMD EPYC).", "melt, quench and vibrations of the glass with PET-MAD, 6 runs (132 atoms): 2,830 to 3,625 s each on 4 vCPUs (AMD EPYC).", "r²SCAN relaxation of the glass in our DFT code, 6 runs (132 atoms): 139 to 285 s each on 16 vCPUs (AMD EPYC, Intel Xeon).", "levels of the glass in our DFT code, once with HSE06 and twice with dielectric-dependent PBE0, 6 runs (132 atoms): 309 to 537 s each on 16 vCPUs (AMD EPYC, Intel Xeon).", "melt and quench of the film with PET-MAD, 16 runs (166 atoms): 2,121 to 3,254 s each on 4 vCPUs (AMD EPYC).", "relaxation of the sheet on the film with PET-MAD and D3, 16 runs (202 atoms): 334 to 892 s each on 4 vCPUs (AMD EPYC, Intel Xeon).", "r²SCAN+rVV10 relaxation of the stack in our DFT code, 16 runs (202 atoms): 70 to 158 s each on 16 vCPUs (AMD EPYC, Intel Xeon)."]}